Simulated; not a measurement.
{"formula": "Y6PaO12", "space_group": "R-3", "property": "relaxed structure and formation energy", "method": {"name": "r²SCAN", "program": "dft", "known_error": "On compounds of Pa to Cm in our tests, with or without rVV10, it missed over 50 measured formation enthalpies by 0.07 to 0.08 eV per atom and 147 volumes by 2.2% on average. Its competing phases and elements may have used any of our builds. Put on one zero, their energies agreed within 0.13 meV per atom in nine of ten, but about one magnetic run in fifty ended in another state."}, "notes": ["A learned potential took the relaxation's first steps, and DFT finished it. No distortion of lower symmetry was looked for, except any that an order of spins or orbitals brings, so the crystal may be unstable against one.", "The values with spin–orbit coupling rest on a further run, with no atom moved and the spins started along c. All the others leave it out. With Pa to Cm we haven't tested the coupling's effect on the formation energy against measurement, and it can differ much between functionals and between programs.", "The hull is built from a list of measured and predicted phases of these elements, in the same method. Most of those were relaxed by a learned potential and then loosely by DFT, which in a few left the potential's cell as it was.", "In our tests the cohesive energies of 22 transition metals missed by 0.4 eV per atom on average, and a compound carries its elements' errors in proportion.", "In our tests the cohesive energies of Th to Cm missed by up to 1 eV per atom.", "The states at the Fermi level are averaged over about 0.1 eV.", "A label such as O1 counts that element's sites, in the structure's order.", "The formation energy is relative to hcp Y (ferromagnetic in r²SCAN, unlike the real metal; the moments lower that metal by about 40 meV per Y atom), tetragonal Pa and O₂ molecules.", "Our list of phases has no other structure of this formula, so none was compared.", "Few compounds of Pa have been made, so a missing competing phase is likelier than usual.", "Protactinium has no stable isotope, so this crystal is radioactive.", "Without a U, r²SCAN can turn an insulating oxide or halide with moments into a metal.", "r²SCAN can give a metal moments that are too large, or that the real one lacks, and can choose the wrong order."], "structure": {"cell": {"a": 10.018, "c": 9.326}, "sites": [["Y", "18f", 0.0423, 0.2544, 0.6463], ["Pa", "3a", 0, 0, 0], ["O", "18f", 0.0332, 0.2188, 0.3969], ["O", "18f", 0.0368, 0.2054, 0.8886]], "relaxed_in": "r²SCAN", "before_relaxation": {"source": "a calculated one from the Alexandria database", "space_group": "R-3", "cell": {"a": 10.095, "c": 9.422}, "sites": [["Y", "18f", 0.0414, 0.2539, 0.6454], ["Pa", "3a", 0, 0, 0], ["O", "18f", 0.0328, 0.2188, 0.3971], ["O", "18f", 0.0358, 0.2038, 0.888]]}}, "values": {"formation_energy_eV_per_atom": -3.766, "energy_above_hull_meV_per_atom": 51, "cohesive_energy_eV_per_atom": 7.2, "band_gap_eV": 0.0, "states_at_fermi_level_per_eV_per_atom": 0.56, "unenhanced_sommerfeld_coefficient_mJ_per_K2_per_mol_of_atoms": 1.32, "density_g_per_cm3": 5.88, "volume_Å3_per_atom": 14.22, "magnetic_order": "ferromagnetic", "kind_of_order_is_decided_in_this_method": true, "net_moment_μB_per_formula_unit": 1.0, "formation_energy_with_spin_orbit_eV_per_atom": -3.776, "band_gap_with_spin_orbit_eV": 0.0, "states_at_fermi_level_with_spin_orbit_per_eV_per_atom": 0.52, "dimensions_of_bonding": 3, "is_polar": false, "nearest_neighbours_Å": {"Pa–O": 2.17, "Y–O": 2.23}, "neighbours": {"Y": "7 O (6 at 2.23 to 2.35 and 1 at 2.65 Å)", "Pa": "6 O at 2.17 Å [PaO₆ octahedron, angles 81 to 99°]", "O1": "4 Y at 2.23 to 2.35 Å", "O2": "1 Pa at 2.17 Å and 3 Y (2 at 2.31 and 1 at 2.65 Å)"}, "shortest_distances_of_other_pairs_Å": {"Y–Y": 3.61, "Y–Pa": 3.68}, "lowest_mixture_of_other_formulas": [{"formula": "Y2O3", "space_group": "Ia-3", "share_of_atoms": 0.658, "formation_energy_eV_per_atom": -3.871, "structure_is_from": "the Materials Project"}, {"formula": "YPaO4", "space_group": "I4_1/amd", "share_of_atoms": 0.316, "formation_energy_eV_per_atom": -4.019, "structure_is_from": "the Materials Project"}, {"formula": "O2", "space_group": "C2/m", "share_of_atoms": 0.026, "formation_energy_eV_per_atom": -0.028, "structure_is_from": "the Materials Project"}], "energy_above_that_mixture_meV_per_atom": 51}, "notes_on_the_results": {"notes": ["Through its 7 O, Y shares edges with 8 Y and 1 Pa, and corners with 2 Y and 1 Pa. Through its 6 O, Pa shares edges with 6 Y, and corners with 6 Y.", "The relaxed crystal is itself among the listed phases, one built by analogy with a form of Y₆UO₁₂.", "Its Fermi level lies about 0.1 eV below a gap of about 3.7 eV, with 1 hole between them for every 19 atoms."]}, "run_times": {"relaxation_and_ground_state": ["The learned potential PET-MAD, first guess at the structure, which DFT may not use (19 atoms): 8 s on 4 vCPUs (AMD EPYC).", "r²SCAN single point, 2 runs (19 atoms): 25 s (5×5×5 k-mesh, light settings) and 33 s (54 k-points, spin-polarised) on 4 vCPUs (Intel Xeon).", "r²SCAN single point, 10 runs: from 5 s to 73 s (both of those: 19 atoms, 5×5×5 k-mesh, spin-polarised, light settings) on 16 vCPUs, summing to 4.7 min.", "r²SCAN relaxation, 2 runs (19 atoms, 160 k-points): 18 s (6 steps) and 79 s (spin-polarised, 8 steps) on 16 vCPUs (Intel Xeon).", "r²SCAN single point with band energies, 2 runs (19 atoms, 325 k-points, spin-polarised): 10 s (bands at 16 k-points) and 48 s (bands at 172 k-points) on 16 vCPUs.", "r²SCAN single point with density of states (19 atoms, 100 k-points, 800-point k-mesh for the density of states, spin-polarised): 28 s on 16 vCPUs (Intel Xeon).", "r²SCAN+SOC single point with density of states (19 atoms, 100 k-points, 800-point k-mesh for the density of states): 3.2 min on 16 vCPUs (Intel Xeon).", "Together these used 3.0 vCPU-hours."]}}